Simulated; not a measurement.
{"formula": "Sr2RhSb2", "space_group": "C2/m", "property": "relaxed structure and formation energy", "method": {"name": "r²SCAN+rVV10", "program": "dft"}, "notes": ["The values with spin–orbit coupling rest on a further run, with no atom moved. All the others leave it out.", "The hull is built from a list of measured and predicted phases of these elements, in the same method. Most of those were relaxed by a learned potential and then loosely by DFT, which in a few left the potential's cell as it was.", "In our tests the cohesive energies of 22 transition metals missed by 0.4 eV per atom on average, and a compound carries its elements' errors in proportion.", "The states at the Fermi level are averaged over about 0.1 eV.", "A label such as Sr1 counts that element's sites, in the structure's order.", "The formation energy is relative to fcc Sr (ferromagnetic in r²SCAN+rVV10, unlike the real metal; the moments lower that metal by about 8 meV per Sr atom), fcc Rh and rhombohedral Sb.", "Our list of phases has no other structure of this formula, so none was compared."], "structure": {"cell": {"a": 11.807, "b": 4.576, "c": 12.024, "beta": 118.88}, "sites": [["Sr", "4i", 0.0087, 0, 0.1577], ["Sr", "4i", 0.1727, 0, 0.6108], ["Rh", "4i", 0.2932, 0, 0.1473], ["Sb", "4i", 0.3212, 0, 0.9368], ["Sb", "4i", 0.4771, 0, 0.6428]], "relaxed_in": "r²SCAN+rVV10", "before_relaxation": {"source": "a calculated one from the Alexandria database", "space_group": "C2/m", "cell": {"a": 11.875, "b": 4.633, "c": 12.033, "beta": 118.39}, "sites": [["Sr", "4i", 0.0064, 0, 0.1594], ["Sr", "4i", 0.1761, 0, 0.6122], ["Rh", "4i", 0.2911, 0, 0.15], ["Sb", "4i", 0.3234, 0, 0.9391], ["Sb", "4i", 0.4801, 0, 0.6395]]}}, "values": {"formation_energy_eV_per_atom": -0.943, "energy_above_hull_meV_per_atom": 80, "cohesive_energy_eV_per_atom": 4.0, "band_gap_eV": 0.0, "states_at_fermi_level_per_eV_per_atom": 0.62, "unenhanced_sommerfeld_coefficient_mJ_per_K2_per_mol_of_atoms": 1.45, "density_g_per_cm3": 6.09, "volume_Å3_per_atom": 28.44, "magnetic_order": "none", "formation_energy_with_spin_orbit_eV_per_atom": -0.943, "band_gap_with_spin_orbit_eV": 0.0, "states_at_fermi_level_with_spin_orbit_per_eV_per_atom": 0.62, "dimensions_of_bonding": 3, "is_polar": false, "nearest_neighbours_Å": {"Rh–Sb": 2.6, "Sr–Sb": 3.26}, "neighbours": {"Sr1": "7 Sb at 3.26 to 3.57 Å, 4 Rh (2 at 3.38, 1 at 3.42 and 1 at 3.68 Å) and 3 Sr (1 at 3.70 and 2 at 4.13 Å)", "Sr2": "6 Sb at 3.40 to 3.53 Å, 2 Rh at 3.57 Å and 3 Sr (1 at 3.64 and 2 at 4.13 Å)", "Rh": "4 Sb (2 at 2.60, 1 at 2.67 and 1 at 2.71 Å) and 5 Sr (2 at 3.38, 1 at 3.42 and 2 at 3.57 Å)", "Sb1": "3 Rh (2 at 2.60 and 1 at 2.71 Å), 6 Sr at 3.39 to 3.57 Å and 2 Sb at 3.58 Å", "Sb2": "1 Rh at 2.67 Å and 7 Sr at 3.26 to 3.53 Å"}, "shortest_distances_of_other_pairs_Å": {"Rh–Rh": 3.92}, "lowest_mixture_of_other_formulas": [{"formula": "Sr4Sb3", "space_group": "Pbam", "share_of_atoms": 0.56, "formation_energy_eV_per_atom": -1.261, "structure_is_from": "OQMD"}, {"formula": "SrRh3Sb2", "space_group": "C2/m", "share_of_atoms": 0.24, "formation_energy_eV_per_atom": -0.669, "structure_is_from": "Alexandria"}, {"formula": "SrRh2Sb2", "space_group": "P4/nmm", "share_of_atoms": 0.2, "formation_energy_eV_per_atom": -0.783, "structure_is_from": "OQMD"}], "energy_above_that_mixture_meV_per_atom": 80}, "notes_on_the_results": {"notes": ["DFT reaches this structure both by itself and after a learned potential has taken the relaxation's first steps. No distortion of lower symmetry was looked for, except any that an order of spins or orbitals brings, so the crystal may be unstable against one.", "No lower state came from starting with parallel or opposed spins."], "on_the_method": {"known_error": "On compounds with a large volume per atom in our tests, it missed measured formation enthalpies by 0.06 eV per atom and volumes by 1.7% on average. Its competing phases and elements may have used any of our builds. Put on one zero, their energies agreed within 0.13 meV per atom in nine of ten, but about one magnetic run in fifty ended in another state."}}, "run_times": {"relaxation_and_ground_state": ["The learned potential PET-MAD, first guess at the structure, which DFT may not use (10 atoms): 17 s on 4 vCPUs (AMD EPYC).", "r²SCAN+rVV10 single point, 3 runs (10 atoms): from 17 s (128 k-points, light settings) to 21 s (40 k-points, spin-polarised) on 4 vCPUs (AMD EPYC), summing to 59 s.", "r²SCAN+rVV10 single point, 11 runs: from 8 s (10 atoms, 162 k-points, light settings) to 26 s (20 atoms, 72 k-points, spin-polarised, light settings) on 16 vCPUs (AMD EPYC), summing to 2.8 min.", "r²SCAN+rVV10 relaxation, 3 runs (10 atoms): from 12 s (64 k-points, 4 steps) to 31 s (128 k-points, 11 steps) on 16 vCPUs (AMD EPYC), summing to 69 s.", "r²SCAN+rVV10 single point with band energies (10 atoms, 196 k-points, bands at 277 k-points): 27 s on 16 vCPUs (AMD EPYC).", "r²SCAN+rVV10 single point with density of states (10 atoms, 100 k-points, 800-point k-mesh for the density of states): 19 s on 16 vCPUs (AMD EPYC).", "r²SCAN+rVV10+SOC single point with density of states (10 atoms, 100 k-points, 800-point k-mesh for the density of states): 55 s on 16 vCPUs (AMD EPYC).", "Together these used 94 vCPU-minutes."]}}